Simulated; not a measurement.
{"formula": "Cd2ZnSe3", "space_group": "Imm2", "property": "point defect", "of": {"defect": "interstitial Cd"}, "method": {"name": "r²SCAN+rVV10 supercell at one k-point, searched from several starting structures in PBEsol, corrected for its size, and set against HSE06's band edges", "program": "VASP 6.6.1, with our DFT code for the band edges and the permittivity, and pydefect 0.10.1 for the correction", "known_error": "This sort of defect wasn't checked systematically, but donors' levels deeper than 0.1 eV were 0.4 eV from measured ones on average, and anion vacancies' 0.6 eV; formation energies were 0.5 eV off for Schottky and Frenkel pairs, nearly all in halides, and a like calculation of neutral oxygen vacancies was 0.8 eV off."}, "notes": ["Charges from +2 to 0 were calculated, in a supercell of 48 atoms whose images lie 10.3 Å apart. There, at one mean-value k-point, away from Γ, VASP relaxed seven defect structures with PBEsol, and then, with r²SCAN+rVV10, the best at each charge that the defect held. A relaxation stops, often at its first step in the second functional, once it is predicted to gain under 4 meV more in the first or 8 meV in the second, and that gain is counted. One that runs out of steps may have up to 50 meV left. The size correction (after Kumagai and Oba) uses a static permittivity of 9.7 to 9.9 by axis.", "Only its likeliest places were calculated, so a lower one may have been missed. Only the nearest neighbours are listed, so longer bonds may be left out.", "The remaining notes are on the crystal's structure and ground state.", "The gap in r²SCAN+rVV10 is typically 20 to 30% too narrow, by our tests."], "caution": "Some of these results are doubtful; see the notes after them.", "values": {"host_band_gap_eV": 1.71, "stable_charges": [2, 1, 0], "further_charges_may_be_stable": true, "transition_levels": [{"charges": "+2/+1", "above_valence_band_eV": 1.64, "below_conduction_band_eV": 0.07, "kind": "shallow donor"}, {"charges": "+1/0", "above_valence_band_eV": 1.69, "below_conduction_band_eV": 0.02, "kind": "shallow donor"}], "formation_energy_with_fermi_level_at_valence_band_top_eV": {"+2": -0.7, "+1": 0.94, "0": 2.63}, "formation_energy_with_fermi_level_in_mid_gap_eV": 1.0, "growth_for_these_energies": {"favours_the_defect": "most", "chemical_potentials_from_elements_at_0_K_eV": {"Cd": 0.0}, "in_equilibrium_with": ["the phases into which the crystal would decompose, in its place", "elemental Cd"]}, "opposite_growth": {"chemical_potentials_from_elements_at_0_K_eV": {"Cd": -1.45}, "in_equilibrium_with": ["the phases into which the crystal would decompose, in its place", "elemental Se", "solid CdSe from the Materials Project"], "adds_to_formation_energy_eV": 1.45}}, "structure": {"cell": {"a": 4.179, "b": 12.61, "c": 5.976}, "sites": [["Cd", "4d", 0, 0.3367, 0], ["Zn", "2a", 0, 0, 0.0014], ["Se", "2b", 0, 0.5, 0.7237], ["Se", "4d", 0, 0.1586, 0.7676]], "relaxed_in": "r²SCAN+rVV10", "starting_structure": "a calculated one from the Alexandria database"}, "ground_state": {"method": "r²SCAN+rVV10", "program": "our DFT code", "energy_above_hull_meV_per_atom": 8, "magnetic_order": "none"}, "notes_on_the_results": {"notes": ["Aligned by the mean electrostatic potential, HSE06's valence-band top lies 0.29 eV below r²SCAN+rVV10's, and its conduction-band bottom 0.25 eV above r²SCAN+rVV10's, whose gap is 1.17 eV with the supercell's settings. Unless it is said below, a deep level stays put while those edges move, so its depth changes by that edge's shift.", "The level (+2/+1) is shallow: no deeper state of its electron was found by a search that began in PBEsol, and a hydrogen-like model with a calculated band mass of 0.12 free-electron masses binds it by roughly 0.066 eV. The level (+1/0) is shallow: no deeper state of its electron was found by a search that began in PBEsol, and a hydrogen-like model with a calculated band mass of 0.12 free-electron masses binds it by roughly 0.017 eV.", "At a charge of +2, it has 4 Se at 2.64 Å, 4 Cd at 3.12 to 3.19 Å and 2 Zn at 3.15 Å.", "At a charge of 0 it or the atoms near it can rearrange, but the best such structure that was found misses being stable by 0.29 eV where it comes nearest: it has 2 Zn at 2.80 to 3.10 Å, 4 Se at 2.86 to 2.93 Å and 4 Cd at 2.95 Å.", "These energies put the crystal 8 meV per atom above its competing phases of other formulas, which is within the functional's error, so it is taken as level with them, which narrows the chemical potentials' range or fixes them.", "No run was made at a negative charge, since the search stops where PBEsol shows no level of the defect's own for more electrons, so such a state isn't ruled out.", "With the Fermi level less than 0.35 eV above the valence-band top its energy is below zero, so it would form until it had pushed the Fermi level back."]}, "run_times": {"this_property": ["Our DFT code, r²SCAN single point, 2 runs (6 atoms): 7 s (64 k-points) and 7 s (243 k-points) on 4 vCPUs.", "Our DFT code, r²SCAN single point with band energies (6 atoms, 64 k-points, bands at 78 k-points): 6 s on 16 vCPUs (AMD EPYC).", "Our DFT code, r²SCAN single point with band energies, 2 runs (6 atoms, bands at 4 k-points): 8 s (64 k-points) and 11 s (135 k-points) on 4 vCPUs.", "Our DFT code, HSE06 single point (6 atoms, 135 k-points): 52 s on 16 vCPUs (AMD EPYC).", "Our DFT code, r²SCAN DFPT Γ-point phonons, permittivity and Born charges with their ground state (6 atoms, 144 k-points, 576-point k-mesh for the density and further k-points of its own for the field's response): 87 s on 16 vCPUs (AMD EPYC).", "pydefect, finite-size charge corrections, 15 runs: 2 to 5 s each on 4 vCPUs (AMD EPYC), summing to 50 s.", "Its runs, timed or not, include those on the perfect crystal, and any on an element, but not those behind its hull of competing phases."]}}